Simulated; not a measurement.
{"title": "Selective deposition: the packing of a layer of benzotriazole on bare Ru(0001)", "series": [{"series": "Selective deposition: a layer of benzotriazole on each surface", "what_changes": "the surface"}, {"series": "Selective deposition: a layer of each inhibitor on bare Ru(0001)", "what_changes": "the inhibitor"}], "layer": "a layer of C₆H₅N₃ from benzotriazole, held by N–Ru and C–Ru bonds", "equation": "benzotriazole → C₆H₅N₃*", "notation": "A star marks what is bound to the surface.", "method": {"slab": "The slab was cut from the bulk crystal, with 4 atomic layers. The lowest 2 are held at the bulk's places. Its pattern was then repeated in a wider cell. For this record DFT relaxed all but the 50 held atoms of the slab's 100 (Ru₁₀₀), in a periodic cell of 13.49 by 13.49 Å at 120° (1.57 nm²) that is 27.5 Å high.", "dft": "Plane-wave PAW DFT, with a cutoff of 510 eV (around which the plane waves fade out), a 2×2 mesh of k-points shifted from Γ by 0.5 and 0.5 of a step, Gaussian smearing of 0.2 eV and a dipole correction. Each gas is one molecule in a box, at the same cutoff. Structures were converged on r²SCAN+rVV10's own forces, nearly always to 0.04 eV/Å, and to 0.1 unless a doubt says otherwise, by our optimiser, in which a learned potential only chooses the next point. Each energy is then a single point with a search for lower electronic states, magnetic ones included. The values in optB88-vdW, rev-vdW-DF2 and RPBE are such single points on r²SCAN+rVV10's structures, and not those methods' own minima or saddles. RPBE has no dispersion term, so can put a state that dispersion binds, as it does a large adsorbed molecule, far too high.", "form": "Its form is the product of a first reaction on the clean face: scission of its N–N bond. Our rule on r²SCAN+rVV10's rates picked it as the likeliest to last, of the forms that were calculated.", "search": "Molecules were added one at a time, from 405 starts in all, which the potential PET-MAD (PET-MAD-S 1.6, learned from r²SCAN without spin), with D3(BJ) added, relaxed and ranked. The molecules could change their sites, and evenly spaced starts were tried too. The best were also annealed from 450 K with a second learned potential. At each listed coverage DFT took a few steps from the best few of each search, and relaxed the lowest. A lower packing may exist."}, "known_errors": ["This method's transition states missed our check against measurements: r²SCAN+rVV10 put 18 of 19, mostly of small molecules on silicon and metals, lower against the gas than experiments do, and was off by 0.38 eV on average (76% of their mean size, or 3.7 decades in a rate at 250 °C), and rev-vdW-DF2 by 0.30 eV (59%). A second check judged r²SCAN+rVV10's mean errors by pass marks that we fixed beforehand. Its measurements are mostly of small molecules, and its desorptions mostly of weakly bound ones, near 200 K. The 55 free-energy barriers to desorption from metals were 22% off, mostly too high, which passes, but is no better than guessing one value for all (rev-vdW-DF2 was 30% off, mostly too low, and misses). Without Au and Ag r²SCAN+rVV10's error is 32%, which would miss. The 31 on bare oxides and graphite were 18% off, which passes (rev-vdW-DF2 was 29% off, and misses). The 20 prefactors of desorption were 1.5 decades off, mostly too high, which only just passes, but is no better than guessing one value for all. The 16 free-energy barriers to a first reaction on metals were 26% off, mostly too low, which misses (rev-vdW-DF2 was 26% off, mostly too low, and misses). The 14 free-energy barriers to a layer's decomposition on metals were 51% off, mostly too high, which misses, and is no better than guessing one value for all (rev-vdW-DF2 was 50% off, and misses). The worst was four times too high, in a perfect layer that left its fragments no free site, and 3 more layers gave no value. The 10 chances that a precursor reacts at a collision were 4.2 decades off, too high in 8, which misses, and is no better than guessing one value for all (rev-vdW-DF2 was 4.0 decades off, too high in 8, and misses). About half of those references are our estimates from the dose that saturates a face, whereas the calculation is for its best site. The 12 chances that H₂ or CH₄ reacts at a collision with a metal were 1.6 decades off, too high in 12, which passes (rev-vdW-DF2 was 1.0 decades off, too high in 10, and passes). The 43 full layers' densities were 27% off, which misses. On metals the outcome was right for 42 of 43 molecules that react on heating, and 18 of 27 that leave whole, which misses. Another 5 of its slowest cases hadn't ended. No rate was checked for a precursor of Mo, Ru or Hf, on a native oxide, or for any precursor on a layer.", "Of 30 random early layers that were searched again, twice as hard and from another seed, 28 (nine on conductors) were compared in r²SCAN+rVV10, as the other two had since been given another form. The full layer's count changed in 10 (36%), by one molecule in seven and by two in three, so its density is rough. At the same coverage the mean energy of adding moved by 0.05 eV on average (4% of its mean size), either way. The first molecule's moved by over 0.1 eV in five, and by 0.69 eV (32%) at most.", "Every molecule takes one form, that of the first on the clean face, and counts only if it lies about as close to the face as that. Later reactions, such as further bonds to the face or cross-links, are left out, as are the barriers to adding each molecule. The cell holds a whole number of molecules, so the density comes in steps of 0.63 per nm². A real layer has disorder and gaps that so small a cell can't show.", "Energies are electronic ones, extrapolated to no smearing, with no zero-point, thermal or entropy terms and no spin–orbit coupling. They hold for this slab and coverage, and the slab's size wasn't varied for this case.", "These are calculated steps on ideal slabs, and no forecast of whether or where a film grows, even where the methods agree. A rule that we built on such steps called 22 of 50 published cases of selective deposition rightly (44%), where always saying “no selectivity” gets 25."], "coverages": {"about": "An energy of adding is the equation's, for each molecule that was added since the row before, and is negative where that is favourable. Heights are those of each molecule's top atom above the clean face's four highest heavy atoms. The hidden share and the widest opening (a circle's diameter) are of the molecules' van der Waals spheres, seen from straight above. The spacing is the mean distance to the nearest molecule's foot. Charges are Bader's, for each molecule's largest fragment. All but the energies are r²SCAN+rVV10's.", "in_order": [{"molecules": 0, "per_nm2": 0.0, "dipole_e_Å": 0.04, "work_function_eV": 5.14}, {"molecules": 1, "per_nm2": 0.6, "energy_of_adding_eV": {"r²SCAN+rVV10": -4.78, "rev-vdW-DF2": -4.21, "optB88-vdW": -3.9, "RPBE": -1.59}, "bonds_to_the_face": {"C–Ru": {"for_each_molecule": 8.0, "mean_Å": 2.37}, "N–Ru": {"for_each_molecule": 6.0, "mean_Å": 2.08}}, "heights_Å": [2.7], "spacing_Å": 13.5, "hidden_share": 0.28, "widest_opening_Å": 7.6, "charge_e": -1.51, "dipole_e_Å": 0.62, "work_function_eV": 4.45}, {"molecules": 2, "per_nm2": 1.3, "bonds_to_the_face": {"C–Ru": {"for_each_molecule": 6.5, "mean_Å": 2.33}, "N–Ru": {"for_each_molecule": 6.0, "mean_Å": 2.08}}, "heights_Å": [2.7, 2.7], "spacing_Å": 6.9, "hidden_share": 0.56, "widest_opening_Å": 6.0, "charge_e": -1.6, "dipole_e_Å": 1.03, "work_function_eV": 3.95}, {"molecules": 3, "per_nm2": 1.9, "is": "the full layer", "bonds_to_the_face": {"C–Ru": {"for_each_molecule": 4.3, "mean_Å": 2.31}, "N–Ru": {"for_each_molecule": 6.0, "mean_Å": 2.07}}, "heights_Å": [2.7, 2.8, 4.0], "spacing_Å": 5.8, "hidden_share": 0.8, "widest_opening_Å": 3.4, "charge_e": -1.53, "dipole_e_Å": 1.2, "work_function_eV": 3.74}, {"molecules": 4, "per_nm2": 2.5, "is": "one more than the full layer", "bonds_to_the_face": {"N–Ru": {"for_each_molecule": 6.0, "mean_Å": 2.09}, "C–Ru": {"for_each_molecule": 2.0, "mean_Å": 2.34}}, "heights_Å": [2.6, 4.3, 4.9, 5.6], "spacing_Å": 5.0, "hidden_share": 0.92, "widest_opening_Å": 2.1, "charge_e": -1.34, "dipole_e_Å": 1.26, "work_function_eV": 3.68}]}, "full_layer": {"criterion": "By our own criterion the layer is full once further molecules would each gain over 2.1 eV less than the first, on average. That includes 0.1 eV, as its first molecule lies deeper than in the separate calculation on the clean face. The rest is, roughly and within bounds of our own, how much more weakly a molecule could bind and still be taken up and stay at 200 °C.", "molecules": 3, "per_nm2": 1.9, "count_by_each_method_among_the_listed_coverages": {"r²SCAN+rVV10": 3, "rev-vdW-DF2": 3, "optB88-vdW": 4, "RPBE": 4}}, "values": [{"quantity": "the energy of adding the first molecule", "eV": {"r²SCAN+rVV10": -4.78, "rev-vdW-DF2": -4.21, "optB88-vdW": -3.9, "RPBE": -1.59}, "agreement": "The slab's 3 methods with dispersion agree on the sign, and span 0.88 eV, or 18% of r²SCAN+rVV10's value. RPBE, without dispersion, has the same sign as r²SCAN+rVV10."}, {"quantity": "the mean energy of adding a molecule, up to the full layer", "eV": {"r²SCAN+rVV10": -4.2, "rev-vdW-DF2": -3.68, "optB88-vdW": -3.47, "RPBE": -1.05}, "agreement": "The slab's 3 methods with dispersion agree on the sign, and span 0.73 eV, or 17% of r²SCAN+rVV10's value. RPBE, without dispersion, has the same sign as r²SCAN+rVV10."}], "notes": ["On a 3×3 mesh of k-points, r²SCAN+rVV10 moves the first molecule's energy by +0.09 eV (2%).", "On a 3×3 mesh of k-points, r²SCAN+rVV10 moves the full layer's mean energy by +0.05 eV (1%)."], "structure": {"about": "The full layer as r²SCAN+rVV10 relaxed it, in Å, without the hydrogens on carbon. The vacuum lies along +z.", "cell_in_the_plane": [[13.49, 0.0], [-6.74, 11.68]], "molecules": ["C -0.71 9.16 14.59; C -0.69 10.57 14.56; C 0.56 11.32 14.43; C 1.80 10.52 14.26; N 3.02 11.24 14.04; N 3.97 8.62 13.61; N 2.88 8.21 14.34; C 1.76 9.08 14.33; C 0.48 8.37 14.46; H 3.53 11.52 14.86", "C 7.54 4.07 14.63; C 7.41 5.49 14.47; C 8.63 6.25 14.28; C 9.95 5.66 14.28; N 11.10 6.47 14.07; N 12.18 3.92 13.58; N 11.16 3.43 14.36; C 10.01 4.21 14.37; C 8.79 3.44 14.58; H 11.65 6.67 14.90", "C 1.13 2.44 15.82; C 1.18 3.83 15.68; C 2.24 4.41 15.01; C 3.32 3.63 14.50; N 4.47 4.31 14.01; N 5.29 1.66 13.56; N 4.32 1.29 14.42; C 3.29 2.21 14.70; C 2.15 1.65 15.34; H 5.02 4.74 14.75"], "atoms_of_the_face_that_they_are_bonded_to": "Ru 9.47 0.76 12.31; Ru 6.79 0.72 12.53; Ru 3.99 0.74 12.33; Ru 10.78 3.06 12.30; Ru 8.14 3.14 12.41; Ru 5.36 3.24 12.41; Ru 2.63 3.11 12.31; Ru 0.04 3.08 12.36; Ru 9.42 5.48 12.25; Ru 6.79 5.50 12.32; Ru 4.06 5.41 12.29; Ru -1.34 5.56 12.46; Ru 5.40 7.81 12.39; Ru 2.68 7.74 12.29; Ru 0.04 7.82 12.35; Ru -2.68 7.76 12.33; Ru 4.05 10.24 12.48; Ru 1.36 10.14 12.20; Ru -1.35 10.09 12.40"}, "run_times": ["search for a layer's packing with the learned potential PET-MAD and D3(BJ), 10 runs (114 to 240 atoms): 407 to 1,076 s each on 32 vCPUs (AMD EPYC, Intel Xeon).", "r²SCAN+rVV10 relaxation, with the learned potential PET-MAD choosing the steps, 3 runs (100 to 128 atoms): 84 to 469 s each on 16 vCPUs (AMD EPYC, Intel Xeon).", "r²SCAN+rVV10 single point, with a search for lower electronic states, 12 runs (100 to 226 atoms): 1,269 to 7,275 s each on 16 vCPUs (AMD EPYC, Intel Xeon).", "anneals by molecular dynamics, and relaxations with a learned potential, and not DFT, 9 runs (114 to 226 atoms): 107 to 162 s each on one shared H100.", "r²SCAN+rVV10 start of a relaxation, with the learned potential PET-MAD choosing the steps, 45 runs (114 to 226 atoms): 189 to 2,511 s each on 16 vCPUs (AMD EPYC, Intel Xeon).", "r²SCAN+rVV10 relaxation of a molecule in the DFT code, with the learned potential PET-MAD choosing the steps (14 atoms): 47 s on 8 vCPUs (AMD EPYC).", "r²SCAN+rVV10 single point of a molecule in the DFT code, with a search for lower electronic states (14 atoms): 88 s on 8 vCPUs (Intel Xeon).", "search for a layer's weakest molecule with the learned potential PET-MAD and D3(BJ) (142 atoms): 34 s on 16 vCPUs (Intel Xeon).", "rev-vdW-DF2 single point, with a search for lower electronic states, 6 runs (100 to 156 atoms): 679 to 2,515 s each on 16 vCPUs (AMD EPYC, Intel Xeon).", "optB88-vdW single point, with a search for lower electronic states, 6 runs (100 to 156 atoms): 533 to 1,207 s each on 16 vCPUs (AMD EPYC, Intel Xeon).", "RPBE single point, with a search for lower electronic states, 6 runs (100 to 156 atoms): 497 to 1,901 s each on 16 vCPUs (AMD EPYC, Intel Xeon).", "rev-vdW-DF2 single point of a molecule in the DFT code, with a search for lower electronic states (14 atoms): 21 s on 8 vCPUs (AMD EPYC).", "optB88-vdW single point of a molecule in the DFT code, with a search for lower electronic states (14 atoms): 37 s on 8 vCPUs (Intel Xeon).", "RPBE single point of a molecule in the DFT code, with a search for lower electronic states (14 atoms): 14 s on 8 vCPUs (AMD EPYC).", "r²SCAN+rVV10 single point, with a search for lower electronic states, 3 runs (100 to 142 atoms): 797 to 6,057 s each on 32 vCPUs (AMD EPYC, Intel Xeon)."]}